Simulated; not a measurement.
{"formula": "Sc5Tl6", "space_group": "Immm", "property": "plasma frequency and Fermi velocity", "method": {"name": "r²SCAN", "program": "The DFT code and BoltzTraP2 26.3.1", "known_error": "In our tests on 28 metals, its plasma frequencies missed the measured ones by 13% in the median and were mostly too high, most of all in the magnets Fe and FeSn, at 1.7 and 2.6 times the measured."}, "notes": ["BoltzTraP2 interpolated the bands from 3266 irreducible k-points. The sums over the Fermi surface are at 300 K, without spin–orbit coupling. The plasma frequency is Drude's, unscreened. All electrons are taken to have one mean free path λ, which isn't calculated. Correlations that make electrons heavier are left out.", "These are the figures of the magnetic order that is given, and can change much with that order."], "caution": "The crystal's structure or ground state is in some doubt; see the notes after the results.", "structure": {"cell": {"a": 5.035, "b": 7.004, "c": 15.194}, "sites": [["Sc", "2a", 0, 0, 0], ["Sc", "4i", 0, 0, 0.3304], ["Sc", "4j", 0.5, 0, 0.1599], ["Tl", "4h", 0, 0.2255, 0.5], ["Tl", "8l", 0, 0.2597, 0.1618]], "relaxed_in": "r²SCAN", "starting_structure": "a calculated one from the Alexandria database"}, "values": {"plasma_frequency_eV": 2.76, "rms_fermi_velocity_1e5_m_per_s": 3.79, "resistivity_times_mean_free_path_1e-16_ohm_m2": 29.2, "lowest_plasma_frequency_eV": 2.57, "highest_plasma_frequency_eV": 3.07, "resistivity_times_mean_free_path_along_best_axis_1e-16_ohm_m2": 24.3, "resistivity_times_mean_free_path_along_worst_axis_1e-16_ohm_m2": 36.8}, "ground_state": {"method": "r²SCAN", "program": "dft", "energy_above_hull_meV_per_atom": 41, "magnetic_order": "antiferromagnetic", "kind_of_order_is_decided_in_this_method": false}, "notes_on_the_results": {"notes": ["The plasma frequency is 3.07 eV along b, 2.62 along a and 2.57 along c, with a root mean square of 2.76. On their own k-mesh, these sums have 0.49 states per eV and atom at the Fermi level.", "The resistivity times λ is 24.3 × 10⁻¹⁶ Ω m² along b, 29.1 along a and 36.8 along c, with a harmonic mean of 29.2.", "The remaining notes are on the crystal's structure and ground state.", "The magnetic order is undecided, since the lowest states are too close to rank with confidence. DFT often gives a metal weak moments that the real one lacks, so this one's may not be real."]}, "run_times": {"this_property": ["r²SCAN single point with band energies, 16 runs (22 atoms, 160 k-points, spin-polarised): from 63 s (bands at 36 k-points) to 11 min (bands at 630 k-points) on 16 vCPUs, summing to 51 min.", "BoltzTraP2, band interpolation and Boltzmann transport, 5 runs (22 atoms, 24 bands): from 3 s (36 irreducible k-points) to 16 s (1,260 irreducible k-points) on 4 vCPUs (AMD EPYC), summing to 33 s.", "BoltzTraP2, band interpolation and Boltzmann transport (22 atoms, 24 bands, 3,266 irreducible k-points): 2.3 min on 32 vCPUs (AMD EPYC).", "Together these used 15 vCPU-hours."]}}